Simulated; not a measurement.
{"formula": "WMoSe2S2", "space_group": "P-6m2", "property": "point defect", "of": {"defect": "W on Mo's site"}, "method": {"name": "r²SCAN+rVV10 supercell at one k-point, searched from several starting structures in PBEsol, corrected for its size, and set against HSE06's band edges", "program": "VASP 6.6.1, with our DFT code for the band edges and the permittivity, and pydefect 0.10.1 for the correction"}, "notes": ["Charges from +2 to −2 were calculated, in a supercell of 54 atoms whose images lie 9.7 Å apart. There, at one mean-value k-point, away from Γ, VASP relaxed 15 defect structures with PBEsol, and then, with r²SCAN+rVV10, the best at each charge that the defect held. A relaxation stops, often at its first step in the second functional, once it is predicted to gain under 4 meV more in the first or 8 meV in the second, and that gain is counted. One that runs out of steps may have up to 50 meV left. The size correction (after Kumagai and Oba) uses a static permittivity of 6.1 to 14.9 by axis.", "Where W has a partly filled d or f shell, its levels are less sure, since r²SCAN misplaces such a shell.", "Each charge's spin was chosen at a k-point that splits degenerate levels, and in PBEsol unless another came close there, so a higher one may be the true one. An electron that might trap itself beside it wasn't sought. Only the nearest neighbours are listed, so longer bonds may be left out."], "caution": "The crystal's structure or ground state is in some doubt; see the notes after the results.", "values": {"host_band_gap_eV": 1.25, "stable_charges": [0], "transition_levels": [], "formation_energy_with_fermi_level_at_valence_band_top_eV": {"0": 0.02}, "formation_energy_with_fermi_level_in_mid_gap_eV": 0.02, "growth_for_these_energies": {"favours_the_defect": "most", "chemical_potentials_from_elements_at_0_K_eV": {"W": 0.0, "Mo": -0.41}, "in_equilibrium_with": ["the phases into which the crystal would decompose, in its place", "solid MoSe₂ from the Materials Project", "solid W₂MoSe₆ from our own calculations"]}, "opposite_growth": {"chemical_potentials_from_elements_at_0_K_eV": {"W": -2.03, "Mo": -2.26}, "in_equilibrium_with": ["the phases into which the crystal would decompose, in its place", "solid WS₂ from the Materials Project", "solid MoSe₂ from the Materials Project", "solid Mo₃Se₄S₂ from our own calculations"], "adds_to_formation_energy_eV": 0.17}}, "structure": {"cell": {"a": 3.232, "c": 12.814}, "sites": [["W", "1a", 0, 0, 0], ["Mo", "1d", "1/3", "2/3", 0.5], ["Se", "2g", 0, 0, 0.3687], ["S", "2h", "1/3", "2/3", 0.1204]], "relaxed_in": "r²SCAN+rVV10", "starting_structure": "a calculated one from the Alexandria database"}, "ground_state": {"method": "r²SCAN+rVV10", "program": "our DFT code", "energy_above_hull_meV_per_atom": 13, "magnetic_order": "none"}, "notes_on_the_results": {"notes": ["Aligned by the mean electrostatic potential, HSE06's valence-band top lies 0.23 eV below r²SCAN+rVV10's, and its conduction-band bottom 0.10 eV above r²SCAN+rVV10's, whose gap is 0.93 eV with the supercell's settings. These values leave out spin–orbit coupling, which narrows the ground state's gap by 0.04 eV. Unless it is said below, a deep level stays put while those edges move, so its depth changes by that edge's shift.", "The defect is neutral at every Fermi level, with no level in the gap.", "At a charge of 0, it has 6 Se at 2.52 Å, where Mo had 6 Se at 2.51 Å.", "These energies put the crystal 13 meV per atom above its competing phases of other formulas, which is within the functional's error, so it is taken as level with them, which narrows the chemical potentials' range or fixes them.", "The remaining notes are on the crystal's structure and ground state.", "At its size, the gap in r²SCAN+rVV10 is typically 20 to 40% too narrow, by our tests, and can be under half the real one."], "on_the_method": {"known_error": "This sort of defect wasn't checked systematically, but donors' levels deeper than 0.1 eV were 0.4 eV from measured ones on average, and anion vacancies' 0.6 eV; formation energies were 0.5 eV off for Schottky and Frenkel pairs, nearly all in halides, and a like calculation of neutral oxygen vacancies was 0.8 eV off."}}, "run_times": {"this_property": ["Our DFT code, r²SCAN single point, 2 runs (6 atoms): 3 s (98 k-points) and 6 s (432 k-points) on 4 vCPUs (AMD EPYC).", "Our DFT code, r²SCAN single point with band energies, 3 runs (6 atoms): from 6 s (300 k-points, bands at 12 k-points) to 20 s (300 k-points, bands at 124 k-points) on 4 vCPUs, summing to 35 s.", "Our DFT code, HSE06 single point with band energies (6 atoms, 243 k-points, bands at 2 k-points): 54 s on 16 vCPUs (Intel Xeon).", "Our DFT code, HSE06 single point (6 atoms, 243 k-points): 59 s on 16 vCPUs (AMD EPYC).", "Our DFT code, r²SCAN DFPT Γ-point phonons, permittivity and Born charges with their ground state (6 atoms, 300 k-points, further k-points of its own for the field's response): 19 s on 16 vCPUs (AMD EPYC).", "pydefect, finite-size charge corrections, 12 runs: 2 to 3 s each on 4 vCPUs (AMD EPYC), summing to 31 s.", "Its runs, timed or not, include those on the perfect crystal, and any on an element, but not those behind its hull of competing phases."]}}